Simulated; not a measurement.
{"formula": "BaMnSe3", "space_group": "P2_1/m", "property": "magnetic ground state among collinear orders", "method": {"name": "r²SCAN+rVV10", "program": "dft", "known_error": "On metals of V to Ni other than oxides and halides in our tests, it told rightly whether a magnet has a net moment or is an antiferromagnet in 82 of 96, made strong magnets' net moments 14% too large on average, and gave moments to 13 of 22 that have no magnetic order. Its competing phases and elements may have used any of our builds. Put on one zero, their energies agreed within 0.13 meV per atom in nine of ten, but about one magnetic run in fifty ended in another state."}, "notes": ["The moments are spins alone, and a site's is that within a sphere whose radius is about 0.4 of its atom's shortest bond.", "A label such as Se1 counts that element's sites, in the structure's order.", "The polarisation is averaged over about 0.1 eV.", "Without a U, r²SCAN+rVV10 can turn an insulating sulfide or selenide with moments into a metal, as r²SCAN did GaV₄S₈ in our tests, though most such metals had no gap in HSE06 either.", "r²SCAN+rVV10 can give a metal moments that are too large, or that the real one lacks, and can choose the wrong order."], "caution": "Some of these results are doubtful; see the notes after them.", "values": {"magnetic_order": "ferromagnetic", "kind_of_order_is_decided_in_this_method": true, "net_moment_μB_per_formula_unit": 3.0, "magnetisation_T": 0.27, "site_moments_μB": {"Mn": 3.29, "Se1": -0.07, "Se2": -0.17}, "spin_polarisation_at_fermi_level_percent": 99, "whole_band_gap_of_the_insulating_spin_eV": 1.14, "list_of_orders": [{"order": "parallel spins", "energy_meV_per_magnetic_atom": 0}, {"order": "spins opposed in none of the Mn–Mn pairs at 3.55 Å, half at 6.00 Å and none at 6.34 Å", "energy_meV_per_magnetic_atom": 22}, {"order": "spins opposed in none of the Mn–Mn pairs at 3.55 Å, all at 6.00 Å and none at 6.34 Å", "energy_meV_per_magnetic_atom": 41}, {"order": "spins opposed in none of the Mn–Mn pairs at 3.55 Å, none at 6.00 Å and all at 6.34 Å", "energy_meV_per_magnetic_atom": 70}, {"order": "spins opposed in all of the Mn–Mn pairs at 3.55 Å, all at 6.00 Å and none at 6.34 Å", "energy_meV_per_magnetic_atom": 117}]}, "structure": {"cell": {"a": 5.998, "b": 6.618, "c": 6.511, "beta": 93.57}, "sites": [["Ba", "2e", 0.2239, 0.25, 0.3682], ["Mn", "2e", 0.5499, 0.25, 0.9159], ["Se", "2e", 0.7291, 0.25, 0.598], ["Se", "4f", 0.2489, 0.0038, 0.8787]], "relaxed_in": "r²SCAN+rVV10", "starting_structure": "a calculated one from the Alexandria database"}, "ground_state": {"method": "r²SCAN+rVV10", "program": "dft", "energy_above_hull_meV_per_atom": 81}, "notes_on_the_results": {"notes": ["By their coarse meshes of k-points, the list's energies can be several meV off.", "Another structure of this formula, one from Alexandria in space group C2/m, lies 55 meV per atom below the crystal.", "This is the lowest state found from 13 collinear starts. The list's distances and energies, per Mn, are from rougher runs with fewer k-points, on the structure relaxed from parallel spins. With the two compared states relaxed and with the full k-points, the best other state of short period (spins opposed in none of the pairs at 3.55 Å, all at 6.00 Å and none at 6.34 Å) lies 31 meV per Mn higher. An order that turns over less often, as with two layers up and two down, or unevenly, as with one spin in four, lies closer to parallel spins, at +18.9 meV per Mn with the full k-points, but isn't counted as the best other state. The list leaves out further states, from +87 up.", "It is a half-metal, with its gap in the minority spin."]}}